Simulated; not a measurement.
{"formula": "Sc8As3PSe3", "space_group": "R-3m", "property": "electric field gradients and quadrupole couplings", "method": {"name": "r²SCAN", "program": "dft", "known_error": "In our tests on 74 crystals, 83 quadrupole couplings of various elements lay typically 10% from the measured ones, and within 25% four times in five, though small ones can be far off."}, "notes": ["The gradients are for atoms at rest. Vzz is the tensor's principal value of largest size. A coupling is the size of eQVzz/h, for the isotope's tabulated quadrupole moment Q (Stone, IAEA, INDC(NDS)-0833, 2021). A site's number counts its element's sites in the structure's order."], "caution": "Some of these results are doubtful; see the notes after them.", "structure": {"cell": {"a": 7.662, "c": 18.808}, "sites": [["Sc", "6c", 0, 0, 0.2448], ["Sc", "18h", 0.1582, 0.8418, 0.0821], ["As", "9d", 0.5, 0, 0.5], ["P", "3a", 0, 0, 0], ["Se", "9e", 0.5, 0, 0]], "relaxed_in": "r²SCAN", "starting_structure": "a calculated one from the Alexandria database"}, "values": {"sites": {"Sc1": {"Vzz_1e21_V_per_m2": 0.21, "asymmetry": 0.0, "isotope": "45Sc", "quadrupole_coupling_size_MHz": 1.11, "highest_NQR_line_MHz": 0.237}, "Sc2": {"Vzz_1e21_V_per_m2": 0.43, "asymmetry": 0.38, "isotope": "45Sc", "quadrupole_coupling_size_MHz": 2.27, "highest_NQR_line_MHz": 0.48}, "As": {"Vzz_1e21_V_per_m2": 1.44, "asymmetry": 0.58, "Vzz_axis": "at right angles to c", "isotope": "75As", "quadrupole_coupling_size_MHz": 10.8, "highest_NQR_line_MHz": 5.71}, "P": {"Vzz_1e21_V_per_m2": -0.15, "asymmetry": 0.0}, "Se": {"Vzz_1e21_V_per_m2": 0.82, "asymmetry": 0.78}}}, "ground_state": {"method": "r²SCAN", "program": "dft", "energy_above_hull_meV_per_atom": 49, "magnetic_order": "none"}, "notes_on_the_results": {"notes": ["By Löwdin's projections, As's p orbital along the axis of Vzz holds 1.40 electrons, and the two across it 1.39 each on average. These counts move charge from anions to cations, so they compare only between sites with like neighbours, and to about 0.03 electron. In our tests an imbalance of under 0.2 electron followed the gradient poorly.", "At Sc1, Sc2, P and Se, a coarser mesh of k-points may change the gradient by up to a quarter, or by 0.04 × 10²¹ V/m² where it is small."]}, "run_times": {"this_property": ["r²SCAN single point with electric field gradients, 2 runs (15 atoms): 12 s (7×7×7 k-mesh) and 14 s (9×9×9 k-mesh) on 16 vCPUs (Intel Xeon).", "r²SCAN single point (15 atoms, 7×7×7 k-mesh): 13 s on 16 vCPUs (AMD EPYC).", "Together these used 10 vCPU-minutes."]}}